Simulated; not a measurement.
{"material": "amorphous Ga₄₆Sn₄₄Zn₁₀ oxide", "nominal_atomic_percent": {"Ga": 17.23, "O": 62.55, "Sn": 16.48, "Zn": 3.75}, "how_its_cells_were_made": "The learned potential PET-MAD-S 1.6 cooled 6 melts of about 103 atoms (starting temperature 3200 to 3900 K) at 71 to 85 K/ps, with its pressure corrected to DFT's, to 45% of their starting temperature, and then to 300 K in a few ps. VASP, in r²SCAN+rVV10 without spin, then relaxed each glass's atoms and volume at 0 K. Springs kept the hot anions from pairing. So fast a quench leaves more disorder than a real glass has, and the composition may really crystallise or unmix.", "cell": "Number 5 of 6. One cell's values scatter about the glass's.", "atoms_in_the_cell": {"Ga": 18, "O": 64, "Sn": 17, "Zn": 3}, "structure": {"method": "A learned potential's quench, last relaxed in r²SCAN+rVV10 by our DFT code.", "cubic_cell_side_angstrom": 10.56, "positions_angstrom": {"Ga": [[3.15, 2.65, 8.3], [5.99, 7.68, 7.62], [1.49, 0.6, 6.3], [7.32, 2.46, 8.24], [0.81, 6.63, 5.94], [9.45, 5.46, 2.54], [7.18, 1.64, 3.53], [2.69, 2.32, 2.82], [6.27, 10.05, 5.18], [0.65, 3.69, 0.42], [9.03, 9.17, 7.13], [8.31, 2.73, 0.91], [0.96, 6.6, 0.23], [5.11, 2.01, 0.51], [7.08, 7.16, 1.25], [9.86, 0.92, 9.12], [5.54, 4.22, 2.49], [5.03, 2.64, 5.68]], "O": [[0.83, 10.51, 9.51], [2.81, 7.38, 8.86], [5.49, 8.08, 1.34], [10.27, 7.61, 7.3], [7.82, 7.75, 7.69], [5.71, 0.31, 0.76], [2.44, 7.5, 1.08], [2.69, 10.18, 7.6], [0.07, 7.89, 9.79], [3.42, 2.64, 4.54], [4.15, 3.09, 1.79], [2.92, 0.43, 2.37], [1.91, 4.97, 1.05], [4.35, 1.78, 7.23], [0.05, 5.3, 9.59], [3.37, 9.67, 10.2], [4.62, 7.16, 6.23], [0.51, 0.87, 4.59], [5.26, 9.55, 6.74], [4.3, 5.7, 3.2], [5.78, 1.19, 4.73], [6.7, 2.6, 1.94], [7.72, 3.49, 9.78], [7.75, 6.51, 10.15], [1.22, 3.36, 3.58], [10.21, 3.6, 5.81], [3.98, 4.45, 6.25], [0.13, 10.13, 7.06], [7.29, 10.35, 3.1], [9.59, 4.04, 1.26], [8.66, 10.03, 8.7], [0.54, 10.13, 1.63], [9.88, 9.08, 3.6], [2.0, 5.76, 4.61], [8.17, 6.89, 2.7], [5.16, 3.4, 9.88], [5.18, 8.96, 4.15], [2.67, 10.42, 5.03], [9.09, 2.07, 7.84], [7.94, 9.27, 5.58], [8.21, 2.18, 4.97], [4.58, 5.94, 10.51], [3.51, 1.49, 9.77], [1.3, 5.12, 6.97], [8.86, 4.98, 7.55], [6.33, 0.94, 8.79], [9.9, 6.41, 4.88], [8.64, 0.98, 0.16], [2.44, 8.21, 3.68], [6.63, 3.37, 6.79], [9.14, 1.62, 2.51], [8.06, 8.92, 0.83], [5.95, 3.92, 4.32], [0.28, 6.54, 2.08], [1.69, 2.39, 6.97], [1.96, 8.0, 6.37], [6.62, 5.22, 1.4], [1.58, 2.26, 1.2], [7.14, 6.16, 5.26], [0.36, 2.63, 9.48], [2.7, 4.24, 8.94], [5.61, 8.83, 9.18], [5.66, 5.91, 8.15], [8.82, 4.24, 3.71]], "Sn": [[1.38, 9.92, 3.47], [4.46, 0.04, 8.42], [4.06, 7.83, 10.48], [5.15, 5.65, 5.06], [9.22, 6.63, 8.76], [10.51, 3.76, 7.87], [7.16, 10.1, 10.03], [1.33, 8.77, 8.29], [2.3, 6.37, 2.75], [6.33, 5.04, 9.87], [2.06, 0.44, 0.44], [3.59, 8.72, 5.43], [10.01, 2.51, 4.09], [8.55, 7.72, 4.45], [2.07, 3.9, 5.43], [9.09, 10.18, 2.04], [8.12, 4.29, 5.65]], "Zn": [[5.45, 9.74, 2.37], [3.54, 5.72, 7.97], [3.5, 4.35, 0.15]]}}, "density": {"method": "The volume that VASP's r²SCAN+rVV10 gave after the learned potential's quench.", "known_error": "It was 4% from the measured density (root mean square) in 45 oxide glasses and dense films.", "g_per_cm3": 6.34}, "thermal_conductivity": {"method": "Calculated by the harmonic theory of Allen and Feldman, in r²SCAN+rVV10 without spin, by our plane-wave PAW DFT code. That relaxed the cell's atoms again at its volume, to 0.003 eV/Å, and found its force constants by perturbation theory, at 500 eV and Γ. They were interpolated to 4×4×4 wavevectors, with the long-ranged forces of the Born charges. A mode's diffusivity sums its couplings to the others by the heat flux, and we gave that sum's delta function a Gaussian's standard deviation of 1.1 meV, which is four spacings of the lower half of the modes. The modes have Bose–Einstein statistics, and the structure is frozen at every temperature. Anharmonicity, the long free paths of sound waves, any electrons' heat and a film's interfaces are left out.", "known_error": "It usually reads low, and it failed its check on films. For about 55 bulk oxide glasses at room temperature, it gave a median 0.8 of the measured value, and 0.65 to 1.1 for eight in ten. About a quarter of those were measured as diffusivities, which we multiplied by our own heat capacities. For 19 oxide and nitride films the median was 0.8 too, but that range was 0.5 to 1.6, and it predicted the changes between one laboratory's films no better than assuming none. In–Zn and In–Ga–Zn oxides read 0.45 to 0.75, and no oxide of Hf or Zr could be checked. Other temperatures are nearly unchecked, and the cold values can be much lower still, as Si₃N₄'s was at 100 K.", "cautions": ["Some of these results are doubtful; see the notes after them."], "at_300_k_w_per_m_k": 0.945, "along_x_y_and_z_at_300_k_w_per_m_k": [0.917, 0.936, 0.981], "by_temperature_w_per_m_k": {"100 K": 0.482, "150 K": 0.665, "200 K": 0.793, "250 K": 0.882, "300 K": 0.945, "400 K": 1.02, "500 K": 1.06, "600 K": 1.09}, "notes_on_the_results": {"cautions": ["In this cell, the Bragg reflections are near or over our limit for a glass, so there may be some crystalline order."]}}, "dielectric_response": {"method": "Perturbation theory in r²SCAN+rVV10 by our DFT code, on a shifted 2×2×2 mesh, with the ions' part from the harmonic modes at Γ. One soft mode can dominate that part in a cell.", "known_error": "These weren't themselves checked against measurements. In 356 oxide cells both constants were a median 2% above those of a method in VASP, whose static constant erred by about 25% against measured oxides. That one was 1.6 to 1.8 times too high for five of nine films with much La or Zr, and only 0.4 to 0.6 of the four highest measured constants, those of Nb₂O₅, SrTa₂O₆, LaLuO₃ and a bismuth borate.", "electronic_dielectric_constant": 4.21, "static_dielectric_constant": 16.3, "mean_born_charges_e": {"Ga": 3.12, "O": -2.09, "Sn": 4.14, "Zn": 2.26}}, "run_times": ["r²SCAN+rVV10 relaxation, perturbation theory with a field and Allen–Feldman sums in our DFT code (102 atoms): 834 s on 16 vCPUs (AMD EPYC)."]}